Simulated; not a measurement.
{"property": "core-level binding energies and their shifts (XPS)", "surface": "bare Cu(111)", "species": "SiH2Me2 (dimethylsilane), adsorbed whole. Its Si is bonded to 2 Cu of the surface; 2 of its H are each bonded to 1 Cu of the surface.", "structure_from": "r²SCAN+rVV10 in our DFT code relaxed it, after a search with a learned potential. It's the lowest structure found in which the adsorbate stays whole, and its reactions, which may lead lower, weren't searched for. In that functional it lies at -0.78 eV from the clean slab and the free adsorbate.", "series": ["Core levels after adsorption of the methylsilanes on bare Cu(111), changing the number of methyl groups", "Core levels after adsorption of the disubstituted silanes, SiH2X2, on bare Cu(111), changing the group X", "Core levels after adsorption of SiH2Me2 on the metals, nitrides and oxides that meet in selective deposition, changing the surface"], "slab": "The slab was cut from the bulk crystal, with 4 atomic layers. The lowest 2 are held at the bulk's places. Here its cell has 64 Cu, Si, 8 H and 2 C in all, on 0.88 nm², which makes 1.14 of the added species per nm².", "definition": "A binding energy is the energy that takes one electron out of that atom's core shell, with the other electrons relaxed and the nuclei held, as in the main line of an X-ray photoelectron spectrum (XPS). It counts from the Fermi level. For a shift from a gas, the clean face's work function is added. A shift is this line less the other, so that a positive one is a higher binding energy. Its initial-state part is the change in the depth of the shell's Kohn–Sham level without a hole, and its final-state part is the rest, which is negative where the hole is better screened. Satellites, multiplets and vibrations are left out.", "method": "Plane-wave PAW DFT in VASP 6.6.1, in r²SCAN, RPBE and PBEsol, all on that one structure, with a cutoff of 450 eV, real-space projectors, Gaussian smearing of 0.15 eV, a shifted 4×4 mesh, and the Coulomb kernel cut off across the vacuum. The PAW files are Cu, Si_GW, H and C. Each energy is the difference of two self-consistent total energies, with and without the hole (ΔSCF). The hole is spherical and has no spin, and the rest of the core is frozen. The runs have no spin. The electron goes to the Fermi level. Our own classical correction, for a charge and its mirror image with the calculated dipole, takes out the repulsion of the hole's periodic images. Charges are Bader's, from critic2, and count the hole's own. They're only a rough guide to a shift, since a hole makes its atom's basin swell, and the border between two atoms of one element moves easily. So a species' gain of Bader electrons overstates what the hole draws from the slab, most of all where its atom is bonded to the surface. A bond here is a distance within about 0.4 Å of the sum of two covalent radii.", "scale": "The calculation gives only differences, so each functional is made to match one measured line of each element, which no shift depends on: Si 2p3/2 at 107.1 eV in SiH4 gas (our estimate from the 107.3 eV that Ozaki et al., 2016 give for Si 2p, which we take for the doublet's centre); C 1s at 290.84 eV in CH4 gas (as given by Wang and Chong, 2025); Cu 2p3/2 at 932.7 eV from the Fermi level in copper (as given by the X-Ray Data Booklet).", "known_errors": "Our lab check was on faces of metals, clean and with atoms or small molecules. r²SCAN missed 19 measured shifts of the substrate's own top atoms by 0.07 eV on average, or 20% of their mean size (RPBE by 0.06 eV and PBEsol by 0.06 eV), and by 0.1 at most, and had the right sign in 15 of the 15 of 0.2 eV or more. It missed 34 binding energies by 0.20 eV on average, or 0.05% (RPBE by 0.26 eV and PBEsol by 0.27 eV), and by 0.7 at most. In a change of those from one species or surface to another it missed by 0.29 eV, or 23% of the changes' mean size. That met our own marks. It had no case like this one, with such a species on this sort of substrate, so these values' errors may be larger. On the molecules by which we chose the PAW files, r²SCAN's shifts differed on average from those of all-electron PySCF, whose whole core relaxes, by 0.18 eV for Si (7%; 6 molecules; 0.11 eV in the final-state part alone), 0.05 eV for C (1%; 10 molecules; 0.03 eV in the final-state part alone) and 0.09 eV for Cu (16%; 3 molecules; 0.10 eV in the final-state part alone). In tests on Al, Cu or Ru, a line moved by 0.02 eV on average and 0.07 at most with the holes twice as far apart, at the same coverage (6 holes, in PBEsol); by 0.01 eV on average and 0.02 at most with a finer k-mesh (6 holes, in PBEsol); by 0.04 eV on average and 0.14 at most with a cutoff of 600 eV and exact projectors (6 holes, in r²SCAN). At the top of a tall species the holes' distance moved one by 0.11 eV. No thicker slab of a metal was tested. No shift of a surface species from a free molecule was checked against measurements, and such a one also has the error of the face's vacuum level. The lines are for this coverage, and include the field of the species in the other cells. In three PBEsol tests outside metals, a quarter of the coverage moved a line by 0.14 to 0.37 eV, or 14 to 27% of the species' change to the vacuum level. A line also depends on its structure: bonds 0.02 Å shorter moved one molecule's Hf 4f by 0.22 eV.", "substrate": {"about": "Its own lines are of a hole in a supercell of 64 atoms of the bulk crystal, at the slab's calculated lattice. The scales' crystals have lattices of their own, so even a pure metal's line can differ a little from the one that sets its scale.", "binding_energy_eV": {"Cu 2p3/2": {"r²SCAN": 932.8, "RPBE": 932.81, "PBEsol": 932.81}}, "clean_face's_work_function_eV": {"r²SCAN": 4.85, "RPBE": 4.61, "PBEsol": 4.92}, "work_function_with_the_species_in_r²SCAN_eV": 4.07}, "lines": [{"line": "Si 2p3/2", "atom": "Si1", "which_is": "Si in SiH2Me2, bonded to 2 H and 2 C, and to 2 Cu of the surface", "atoms_like_it_with_itself": 1, "bond_lengths_ang": {"H": [1.69, 1.69], "C": [1.87, 1.87], "surface Cu": [2.39, 2.39]}, "height_over_the_clean_face's_outermost_heavy_atom_ang": 2.1, "binding_energy_eV": {"r²SCAN": 100.24, "RPBE": 100.26, "PBEsol": 100.26}, "shifts": [{"from": "free SiH2Me2's Si bonded to 2 H and 2 C", "eV": {"r²SCAN": -1.19, "RPBE": -1.38, "PBEsol": -1.11}, "initial-state_part_in_r²SCAN_eV": 1.93, "final-state_part_in_r²SCAN_eV": -3.12}], "in_r²SCAN": {"bader_charge_without_and_with_the_hole_e": [2.31, 1.09], "species'_gain_of_bader_electrons_with_the_hole": 0.94, "correction_for_the_hole's_images_already_included_eV": -0.02}}, {"line": "C 1s", "atom": "C2", "which_is": "C in SiH2Me2, bonded to 3 H and Si", "atoms_like_it_with_itself": 2, "bond_lengths_ang": {"H": [1.09, 1.09, 1.09], "Si": [1.87]}, "height_over_the_clean_face's_outermost_heavy_atom_ang": 3.2, "binding_energy_eV": {"r²SCAN": 284.04, "RPBE": 284.09, "PBEsol": 284.04}, "shifts": [{"from": "free SiH2Me2's C bonded to 3 H and Si", "eV": {"r²SCAN": -1.26, "RPBE": -1.43, "PBEsol": -1.25}, "initial-state_part_in_r²SCAN_eV": 0.98, "final-state_part_in_r²SCAN_eV": -2.24}], "in_r²SCAN": {"bader_charge_without_and_with_the_hole_e": [-0.74, -1.39], "species'_gain_of_bader_electrons_with_the_hole": 0.55, "correction_for_the_hole's_images_already_included_eV": -0.12}}, {"line": "Cu 2p3/2", "atom": "Cu3", "which_is": "surface Cu bonded to H and 9 Cu, and to Si of the species", "atoms_like_it_with_itself": 2, "bond_lengths_ang": {"H": [1.6], "Cu": "2.51 to 2.57", "species Si": [2.39]}, "height_over_the_clean_face's_outermost_heavy_atom_ang": 0.1, "binding_energy_eV": {"r²SCAN": 933.33, "RPBE": 933.33, "PBEsol": 933.35}, "shifts": [{"from": "the substrate's own line", "eV": {"r²SCAN": 0.53, "RPBE": 0.52, "PBEsol": 0.53}, "initial-state_part_in_r²SCAN_eV": 0.75, "final-state_part_in_r²SCAN_eV": -0.22}], "in_r²SCAN": {"bader_charge_without_and_with_the_hole_e": [-0.01, 0.5], "correction_for_the_hole's_images_already_included_eV": 0.0}}], "agreement_of_the_functionals": {"shifts_whose_sign_they_agree_on": 3, "shifts_whose_sign_they_disagree_on": 0, "their_mean_span": "0.15 eV, or 15% of the shifts' mean size"}, "clean_face's_top_atoms'_binding_energies_in_r²SCAN_eV": ["Cu bonded to 9 Cu, 0.0 Å deep: 932.48", "Cu bonded to 12 Cu, 2.0 Å deep: 932.77"], "structure": {"about": "In Å, with z along the outward normal. The atoms with lines are numbered, and the rest of the species and the slab's nearest atoms follow.", "cell_ang": [[10.07, 0.0, 0.0], [-5.035, 8.721, 0.0], [0.0, 0.0, 20.0]], "atoms": ["Si1 0.00 0.00 0.00", "C2 -1.33 0.77 1.08", "Cu3 0.63 1.11 -2.02", "H 0.82 1.41 -0.46", "H -0.82 -1.41 -0.46", "C 1.32 -0.77 1.08", "H 1.74 -0.01 1.75", "H 2.15 -1.19 0.50", "H 0.90 -1.57 1.68", "H -1.76 0.01 1.73", "H -2.14 1.21 0.49", "H -0.89 1.55 1.70", "Cu -0.65 -1.10 -2.02", "Cu 1.88 3.29 -2.11", "Cu -0.61 1.81 -4.12", "Cu -0.65 3.31 -2.11", "Cu 3.17 1.10 -2.12", "Cu 0.62 -0.35 -4.10", "Cu 1.88 1.81 -4.12", "Cu -1.93 1.12 -2.13", "Cu 1.91 -1.10 -2.14", "Cu 3.13 5.45 -2.11", "Cu 6.88 -1.09 -2.11", "Cu -4.40 5.43 -2.12", "Cu 4.40 -1.08 -2.11", "Cu 5.65 1.10 -2.11", "Cu -3.16 3.28 -2.11", "Cu -1.89 5.46 -2.11", "Cu 0.64 3.99 -4.13", "Cu -1.87 -0.37 -4.12"]}, "run_times": ["the ground state of a slab in VASP, in PBEsol and then RPBE and then r²SCAN (75 atoms): 3,408 s on 16 vCPUs (AMD EPYC).", "a core hole of a slab in VASP, in PBEsol and then RPBE and then r²SCAN, 3 runs (75 atoms): 1,121 to 2,013 s each on 16 vCPUs (AMD EPYC)."]}